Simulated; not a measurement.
{"formula": "InSe", "space_group": "Pnnm", "property": "lattice thermal conductivity", "of": {"temperature_K": 300}, "method": {"name": "the phonons' Boltzmann equation with three-phonon, four-phonon and isotope scattering, and wave-like tunnelling between branches, on forces from r²SCAN+rVV10", "program": "The DFT code, phono3py 4.13 and FourPhonon 1.3, with our own scripts for the force constants", "known_error": "In our test of r²SCAN near 300 K on 44 crystals that are bonded in three dimensions, it lay typically 13% above single crystals' measured values and 50% above polycrystals', and one in ten was off by a factor of 2."}, "notes": ["The conductivity is a mean over directions, for the perfect lattice as it is at 0 K, whether or not that survives to this temperature.", "The force constants were fitted to the forces in 140 randomly displaced supercells, with Born charges found by perturbation theory with r²SCAN.", "The strongest bonds set the cubic forces' share, which says little of a loosely held atom.", "The carriers' medians are weighted by the heat that each mode carries, and that of the free path needn't be the product of the other two. These medians follow whichever modes still carry the heat, so more scattering can raise them.", "The carriers' speed along a direction is only its part that way, and the figures that name no direction are of the mean.", "Branches are counted from the lowest at each wavevector.", "The phonons' mesh has 1,275 wavevectors, and a listed mode's share of the heat is that of all its equivalent wavevectors together. The modes nearest Γ also stand for the longer waves that the mesh misses, so their shares, and those of the lowest frequencies, depend on the mesh.", "Tunnelling between branches is in the conductivity, and is left out of the shares of the heat and of the medians.", "Wavevectors q are in the reciprocal axes of the conventional cell."], "caution": "The crystal's structure or ground state is in some doubt; see the notes after the results.", "values": {"conductivity_W_per_m_K": 3.9, "conductivity_by_axis_W_per_m_K": {"a": 2.5, "b": 4.3, "c": 5.0}, "isotopically_pure_conductivity_W_per_m_K": 4.0, "conductivity_in_100_nm_grains_W_per_m_K": 2.4, "conductivity_by_axis_within_one_100_nm_grain_W_per_m_K": {"a": 1.5, "b": 2.6, "c": 3.0}, "frequency_below_which_heat_is_carried_in_100_nm_grains_cm-1": {"50%": 44, "90%": 121}, "percent_of_heat_by_the_lowest_three_branches_in_100_nm_grains": 57, "lattice_thermal_diffusivity_mm2_per_s": 2.6, "isochoric_heat_capacity_MJ_per_m3_K": 1.52, "heat_carriers": {"median_free_path_nm": 52, "median_speed_km_per_s": 1.8, "median_lifetime_ps": 27, "percent_of_heat_capacity_that_carries_half_the_heat": 1.1}, "heat_carriers_along_the_best_direction": {"median_speed_km_per_s": 1.4, "median_lifetime_ps": 26, "percent_of_heat_capacity_that_carries_half_the_heat": 0.85}, "heat_carriers_along_the_worst_direction": {"median_speed_km_per_s": 1.2, "median_lifetime_ps": 29, "percent_of_heat_capacity_that_carries_half_the_heat": 0.49}, "frequency_below_which_heat_is_carried_cm-1": {"50%": 32, "90%": 77}, "percent_of_heat_by_frequency_cm-1": {"0 to 20": 25, "20 to 40": 37, "40 to 60": 22, "60 to 80": 7, "80 to 100": 2, "100 to 120": 1, "120 to 140": 1, "over 140": 5}, "percent_of_heat_by_branch": {"1": 26, "2": 22, "3": 23, "4": 6, "5": 6, "6": 2, "7 to 24": 15}, "modes_that_carry_the_most_heat": [{"branch": 3, "at": "q = (0, 0, 1/17)", "equivalent_wavevectors": 2, "frequency_cm-1": 16, "speed_km_per_s": 3.3, "lifetime_ps": 200, "percent_of_heat": 2.9}, {"branch": 3, "at": "q = (1/15, 0, 1/17)", "equivalent_wavevectors": 4, "frequency_cm-1": 21, "speed_km_per_s": 3.2, "lifetime_ps": 89, "percent_of_heat": 2.2}, {"branch": 3, "at": "q = (1/15, 1/5, 1/17)", "equivalent_wavevectors": 8, "frequency_cm-1": 32, "speed_km_per_s": 3.2, "lifetime_ps": 41, "percent_of_heat": 2.0}, {"branch": 3, "at": "q = (0, 1/5, 1/17)", "equivalent_wavevectors": 4, "frequency_cm-1": 29, "speed_km_per_s": 3.6, "lifetime_ps": 56, "percent_of_heat": 2.0}, {"branch": 1, "at": "q = (1/15, 1/5, 1/17)", "equivalent_wavevectors": 8, "frequency_cm-1": 14, "speed_km_per_s": 2.0, "lifetime_ps": 92, "percent_of_heat": 1.8}, {"branch": 3, "at": "q = (1/15, 0, 0)", "equivalent_wavevectors": 2, "frequency_cm-1": 11, "speed_km_per_s": 2.2, "lifetime_ps": 280, "percent_of_heat": 1.8}, {"branch": 2, "at": "q = (0, 0, 1/17)", "equivalent_wavevectors": 2, "frequency_cm-1": 9, "speed_km_per_s": 1.9, "lifetime_ps": 380, "percent_of_heat": 1.8}, {"branch": 2, "at": "q = (1/15, 1/5, 1/17)", "equivalent_wavevectors": 8, "frequency_cm-1": 20, "speed_km_per_s": 2.2, "lifetime_ps": 65, "percent_of_heat": 1.5}], "heat_capacity_weighted_anharmonic_linewidth_percent_of_frequency": 1.5, "cubic_forces_at_classical_thermal_displacements_percent_of_harmonic": 20, "four_phonon_percent_of_heat_carrying_phonons_scattering": 8, "tunnelling_percent_of_conductivity": 2}, "measured": ["Measured on InSe (γ, R3m): thermal conductivity 0.76 W/(m K) (along c).", "Measured on InSe (γ, R3m): thermal conductivity 8.5 W/(m K) (in the basal plane).", "Measured on InSe (R3m): thermal conductivity 0.76 W/(m K) (along c, 295 K, time-domain thermoreflectance).", "Measured on InSe (γ, R3m): thermal conductivity 1.74 W/(m K) (along c).", "Measured on InSe (γ, R3m): thermal conductivity 10.42 W/(m K) (in the basal plane)."], "structure": {"cell": {"a": 4.604, "b": 11.074, "c": 4.125}, "sites": [["In", "4g", 0.114, 0.1176, 0], ["Se", "4g", 0.016, 0.6497, 0]], "relaxed_in": "r²SCAN+rVV10", "starting_structure": "a calculated one from the Alexandria database"}, "ground_state": {"method": "r²SCAN+rVV10", "program": "dft", "energy_above_hull_meV_per_atom": 16, "magnetic_order": "none"}, "notes_on_the_results": {"notes": ["The conductivity would be 9% higher without four-phonon scattering, and 2% lower in the relaxation-time approximation.", "Our own correction for the longest sound waves, which phono3py's mesh samples poorly, gives 11% of the conductivity.", "The grains' walls are taken to scatter every phonon. The conductivity in grains includes 0.08 W/(m K) of tunnelling, which was calculated again with the walls' scattering added to the modes' widths. The values by axis within one grain include tunnelling.", "By the fitted force constants, the lowest optical mode at Γ is 37 cm⁻¹, moving the atoms mostly along c, with 65% of its kinetic energy on In and 35% on Se; and the lowest mode of the waves that double the cell, at q = (0, 1/2, 0), is 25 cm⁻¹, moving the atoms mostly along c, with 62% of its kinetic energy on In and 38% on Se. Under 40 cm⁻¹ the fit can be off by tens of cm⁻¹, and can hide a weak instability. A mode can be low because its atoms are heavy, so these shares needn't show which atom is held most loosely.", "A separate calculation of its harmonic spectrum, by frozen waves, found no imaginary mode at its own wavevectors.", "The remaining notes are on the crystal's structure and ground state.", "The crystal lies 16 meV per atom above another structure of this formula, one from the Materials Project in space group R3m.", "At its size, the gap in r²SCAN+rVV10 is typically 20 to 40% too narrow, by our tests, and can be under half the real one."]}, "run_times": {"this_property": ["Drawing of randomly displaced supercells: 1 s on 4 vCPUs (AMD EPYC).", "r²SCAN+rVV10 single point, 116 runs: from 7 s (32 atoms, 2×2×2 k-mesh) to 32 s (40 atoms, 18 k-points) on 16 vCPUs (AMD EPYC), summing to 25 min.", "r²SCAN+rVV10 single point, 28 runs (24 atoms, 12 k-points): 17 to 29 s each on 4 vCPUs (AMD EPYC), summing to 11 min.", "r²SCAN DFPT permittivity and Born charges with their ground state (8 atoms, 72 k-points, 360-point k-mesh for the density and further k-points of its own for the field's response): 60 s on 16 vCPUs (AMD EPYC).", "phono3py and FourPhonon, phonon Boltzmann transport with three-phonon scattering and randomly sampled four-phonon processes, after a fit of force constants to given forces (8 atoms, 1,275 three-phonon q-points): 3.8 min on 16 vCPUs (AMD EPYC).", "Together these used 8.7 vCPU-hours."]}}